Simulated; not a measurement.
{"formula": "YCuTeS", "space_group": "P2_1/c", "property": "point defect", "of": {"defect": "N on S's site"}, "method": {"name": "DD-RSH-CAM supercell at one k-point, with the atoms held where r²SCAN left them after a search in PBEsol, and corrected for its size", "program": "VASP 6.6.1, with our DFT code for the band gap and the permittivities, and pydefect 0.10.1 for the correction", "known_error": "Four deep acceptors' levels were 0.4 to 1.2 eV deeper than measured."}, "notes": ["Charges from +1 to −1 were calculated, in a supercell of 48 atoms whose images lie 9.7 Å apart. There, at one mean-value k-point, away from Γ, VASP relaxed ten defect structures with PBEsol, and then, with r²SCAN, the best at each charge that the defect held. A relaxation stops, often at its first step in the second functional, once it is predicted to gain under 4 meV more in the first or 8 meV in the second, and that gain is counted. One that runs out of steps may have up to 50 meV left. The size correction (after Kumagai and Oba) uses a static permittivity of 20 to 37 by axis.", "Only the nearest neighbours are listed, so longer bonds may be left out.", "A shallow level's depth isn't the hybrid's own, since the model takes its mass and permittivity from the study in r²SCAN.", "The remaining notes are on the crystal's structure and ground state.", "r²SCAN puts Cu's and Ag's filled d levels too high, so such a compound's gap is typically 0.6 to 1.1 eV too narrow, and can close.", "With spin–orbit coupling a gap in r²SCAN is usually too narrow, so it needn't be nearer the real one than the gap without."], "caution": "Some of these results are doubtful; see the notes after them.", "structure": {"cell": {"a": 6.309, "b": 7.42, "c": 7.441, "beta": 92.73}, "sites": [["Y", "4e", 0.1377, 0.0227, 0.2699], ["Cu", "4e", 0.4229, 0.6543, 0.4637], ["Te", "4e", 0.3791, 0.1115, 0.7242], ["S", "4e", 0.0774, 0.7322, 0.4993]], "relaxed_in": "r²SCAN", "starting_structure": "a guess, made by putting other elements into another crystal's structure, and relaxing or resizing it with learned potentials"}, "values": {"host_band_gap_eV": 1.17, "stable_charges": [0, -1], "transition_levels": [{"charges": "0/-1", "above_valence_band_eV": 0.01, "below_conduction_band_eV": 1.16, "kind": "shallow acceptor"}]}, "ground_state": {"method": "r²SCAN", "program": "our DFT code", "energy_above_hull_meV_per_atom": 35, "magnetic_order": "none"}, "notes_on_the_results": {"notes": ["VASP then ran DD-RSH-CAM on two of the defect's structures and on the perfect cell, with the atoms held. Those are the states that were stable in r²SCAN or might become so, and the hybrid hasn't tested any other charge. The valence-band top is the perfect cell's highest level, moved by r²SCAN's step from its k-point to the true top, and the gap of 1.2 eV is DD-RSH-CAM's by our DFT code. These values leave out spin–orbit coupling, which narrows the ground state's gap by 0.10 eV. DD-RSH-CAM's share of exact exchange falls from 100% at short range to 9% at long range, which is the inverse of the crystal's electronic permittivity, and is half way between at 0.4 Å. In our tests DD-RSH-CAM gives Cu₂O its measured gap, but makes those of CuCl, CuBr and CuI 0.5 to 0.8 eV too wide.", "As the Fermi level rises through the gap, the defect's charge goes from 0 to −1. (0/−1) is shallow: no deeper state of its hole was found, and a hydrogen-like model with a calculated band mass of 0.52 free-electron masses binds it by roughly 0.01 eV. No positive state was found to be stable in the gap.", "Counting from the valence-band top, the study from r²SCAN's energies, in HSE06's gap of 1.1 eV, has (0/−1) shallow, about 0.01 eV from the valence-band top by a hydrogen-like model.", "At a charge of −1, it has 1 Cu at 2.02 Å and 3 Y at 2.26 to 2.32 Å, where S had 1 Cu at 2.28 Å and 4 Y at 2.78 to 2.88 Å (of which 1 Y is now 3.36 Å away), and lies 0.3 Å off the site.", "In DD-RSH-CAM some of the charge is in a band at a charge of 0, so that state is left out.", "These further numbers aren't settled. A state at a charge of 0 isn't counted, since some of the charge is in a band. If it is counted, then by DD-RSH-CAM's own states, at 0 and −1, (0/−1) lies 0.03 eV above the valence-band top. The energy of so spread a hole depends on the cell. At its one k-point, the perfect crystal's highest filled level lies 0.20 eV below the valence-band top, and the hole gains up to 0.16 eV by exchange with itself."]}, "run_times": {"this_property": ["Our DFT code, r²SCAN DFPT permittivity and Born charges with their ground state (16 atoms, 108 k-points, 441-point k-mesh for the density and further k-points of its own for the field's response): 9.6 min on 16 vCPUs (Intel Xeon).", "Our DFT code, RPA@r²SCAN dielectric matrix at one q-point with its ground state (16 atoms, 2 k-points, 1,452 empty bands, 150 eV screening cutoff): 50 s on 16 vCPUs (Intel Xeon).", "Our DFT code, DD-RSH-CAM single point, 2 runs (16 atoms, 54 k-points): 4.2 to 5.3 min each on 16 vCPUs (Intel Xeon).", "Our DFT code, DD-RSH-CAM's screened stand-in single point with band energies (16 atoms, 54 k-points, bands at 1 k-point): 3.5 min on 16 vCPUs (AMD EPYC).", "Our DFT code, r²SCAN single point (16 atoms, 36 k-points): 15 s on 4 vCPUs (Intel Xeon).", "Our DFT code, HSE06 single point with band energies (16 atoms, 54 k-points, bands at 1 k-point): 4.4 min on 16 vCPUs (AMD EPYC).", "Our DFT code, HSE06 single point (16 atoms, 54 k-points): 3.6 min on 16 vCPUs (AMD EPYC).", "Our DFT code, r²SCAN single point with band energies (16 atoms, 54 k-points, bands at 4 k-points): 19 s on 4 vCPUs (Intel Xeon).", "Our DFT code, r²SCAN DFPT Γ-point phonons, permittivity and Born charges with their ground state (16 atoms, 108 k-points, 441-point k-mesh for the density and further k-points of its own for the field's response): 6.4 min on 16 vCPUs (AMD EPYC).", "pydefect, finite-size charge corrections, 10 runs: 2 to 3 s each on 4 vCPUs, summing to 21 s.", "Its runs, timed or not, include those on the perfect crystal, and the semilocal search for the defect's structures."]}}